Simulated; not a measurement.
{"formula": "Sc2Ni4Al3", "space_group": "Cmce", "property": "electric field gradients and quadrupole couplings", "method": {"name": "r²SCAN", "program": "our DFT code", "known_error": "In our tests on 74 crystals, 83 quadrupole couplings of various elements lay typically 10% from the measured ones, and within 25% four times in five, though small ones can be far off."}, "notes": ["The gradients are for atoms at rest. Vzz is the tensor's principal value of largest size. A coupling is the size of eQVzz/h, for the isotope's tabulated quadrupole moment Q (Stone, IAEA, INDC(NDS)-0833, 2021). A site's number counts its element's sites in the structure's order."], "caution": "Some of these results are doubtful; see the notes after them.", "structure": {"cell": {"a": 5.24, "b": 14.736, "c": 6.68}, "sites": [["Sc", "8f", 0, 0.1019, 0.4121], ["Ni", "8e", 0.25, 0.4281, 0.25], ["Ni", "8f", 0, 0.1678, 0.0157], ["Al", "4a", 0, 0, 0], ["Al", "8e", 0.25, 0.263, 0.25]], "relaxed_in": "r²SCAN", "starting_structure": "a calculated one from the Alexandria database"}, "values": {"sites": {"Sc": {"Vzz_1e21_V_per_m2": 2.72, "asymmetry": 0.09, "isotope": "45Sc", "quadrupole_coupling_size_MHz": 14.5, "highest_NQR_line_MHz": 3.1}, "Ni1": {"Vzz_1e21_V_per_m2": 4.49, "asymmetry": 0.01, "isotope": "61Ni", "quadrupole_coupling_size_MHz": 17.6, "highest_NQR_line_MHz": 8.8}, "Ni2": {"Vzz_1e21_V_per_m2": -1.07, "asymmetry": 0.41, "isotope": "61Ni", "quadrupole_coupling_size_MHz": 4.21, "highest_NQR_line_MHz": 2.16}, "Al1": {"Vzz_1e21_V_per_m2": -1.78, "asymmetry": 0.9, "Vzz_axis": "at 36° to its shortest bond (to Ni)", "isotope": "27Al", "quadrupole_coupling_size_MHz": 6.32, "highest_NQR_line_MHz": 1.7}, "Al2": {"Vzz_1e21_V_per_m2": 0.92, "asymmetry": 0.99, "isotope": "27Al", "quadrupole_coupling_size_MHz": 3.27, "highest_NQR_line_MHz": 0.867}}}, "ground_state": {"method": "r²SCAN", "program": "our DFT code", "energy_above_hull_meV_per_atom": 53, "magnetic_order": "none"}, "notes_on_the_results": {"notes": ["By Löwdin's projections, Al1's p orbital along the axis of Vzz holds 0.92 electrons, and the two across it 0.94 each on average; Al2's p orbital along the axis of Vzz holds 0.81 electrons, and the two across it 0.88 each on average. These counts move charge from anions to cations, so they compare only between sites with like neighbours, and to about 0.03 electron. In our tests an imbalance of under 0.2 electron followed the gradient poorly.", "The gradient at Ni1 and Ni2 is less sure than the known error says. In our repeats of gradients over 0.3 × 10²¹ V/m² that passed our other checks, our DFT code's and VASP's sizes differed by over a quarter at 17 of 48 sites of Ni and 12 of 44 of Ir, against 4% of all others.", "At Sc, Ni1 and Ni2, a coarser mesh of k-points may change the gradient by up to a quarter, or by 0.04 × 10²¹ V/m² where it is small.", "Where the asymmetry is near 1, Vzz's sign and axis say little."]}, "run_times": {"this_property": ["Our DFT code, r²SCAN single point with electric field gradients, 2 runs (18 atoms): 17 s (420 k-points) and 24 s (756 k-points) on 16 vCPUs (AMD EPYC).", "Our DFT code, r²SCAN single point (18 atoms, 420 k-points): 22 s on 16 vCPUs (AMD EPYC).", "Together these used 17 vCPU-minutes."]}}